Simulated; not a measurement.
{"formula": "Sc10PdAg3", "space_group": "P6_3/mmc", "property": "electric field gradients and quadrupole couplings", "method": {"name": "r²SCAN", "program": "our DFT code", "known_error": "In our tests on 74 crystals, 83 quadrupole couplings of various elements lay typically 10% from the measured ones, and within 25% four times in five, though small ones can be far off."}, "notes": ["The gradients are for atoms at rest. Vzz is the tensor's principal value of largest size. A coupling is the size of eQVzz/h, for the isotope's tabulated quadrupole moment Q (Stone, IAEA, INDC(NDS)-0833, 2021). A site's number counts its element's sites in the structure's order.", "The gradient at Pd is what is left of large parts that cancel. In our repeats of gradients over 0.3 × 10²¹ V/m² that passed our other checks, our DFT code's and VASP's sizes differed by over a quarter at 3 of 36 sites of Pd and 12 of 55 of Pt."], "caution": "Some of these results are doubtful; see the notes after them.", "values": {"sites": {"Sc1": {"Vzz_1e21_V_per_m2": -1.81, "asymmetry": 0.0, "Vzz_axis": "along c", "isotope": "45Sc", "quadrupole_coupling_size_MHz": 9.65, "highest_NQR_line_MHz": 2.07}, "Sc2": {"Vzz_1e21_V_per_m2": -0.72, "asymmetry": 0.5, "Vzz_axis": "at right angles to c (towards a neighbouring Ag)", "isotope": "45Sc", "quadrupole_coupling_size_MHz": 3.84, "highest_NQR_line_MHz": 0.8}, "Sc3": {"Vzz_1e21_V_per_m2": -2.87, "asymmetry": 0.05, "Vzz_axis": "towards a neighbouring Pd", "isotope": "45Sc", "quadrupole_coupling_size_MHz": 15.3, "highest_NQR_line_MHz": 3.28}, "Pd": {"Vzz_1e21_V_per_m2": 22.0, "asymmetry": 0.0, "isotope": "105Pd", "quadrupole_coupling_size_MHz": 352, "highest_NQR_line_MHz": 105}, "Ag": {"Vzz_1e21_V_per_m2": -7.07, "asymmetry": 0.71}}}, "structure": {"cell": {"a": 8.855, "c": 8.998}, "sites": [["Sc", "2a", 0, 0, 0], ["Sc", "6h", 0.5428, 0.0856, 0.25], ["Sc", "12k", 0.2056, 0.4112, 0.0558], ["Pd", "2c", "1/3", "2/3", 0.25], ["Ag", "6h", 0.8844, 0.7688, 0.25]], "relaxed_in": "r²SCAN", "starting_structure": "a guess, made by putting other elements into another crystal's structure, and relaxing or resizing it with learned potentials"}, "ground_state": {"method": "r²SCAN", "program": "our DFT code", "energy_above_hull_meV_per_atom": 0, "magnetic_order": "none"}, "notes_on_the_results": {"notes": ["At Pd and Ag, a coarser mesh of k-points may change the gradient by up to a quarter, or by 0.04 × 10²¹ V/m² where it is small."]}, "run_times": {"this_property": ["Our DFT code, r²SCAN single point with electric field gradients, 2 runs (28 atoms): 18 s (5×5×5 k-mesh) and 38 s (6×6×6 k-mesh) on 16 vCPUs (Intel Xeon)."]}}